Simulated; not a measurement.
{"fragment": "SiF3N(CH3)2", "formula": "SiC2H6NF3", "face": "NiSi₂(111)", "about": "Part of a network of reactions for the thermal atomic layer deposition of NiSi2 on itself. The slab was cut from the crystal at rev-vdW-DF2's lattice (a = 5.437 Å), and is 10.9 Å thick, with its lowest 50% of atoms held and Si outermost. In rev-vdW-DF2 it had the lowest surface energy of 18 endings of 9 low-index faces that aren't polar, each in its smallest cell, at chemical potentials midway between those of the film's equilibria with its two neighbouring solids. In rev-vdW-DF2's tests of this slab with Cl, CO and an adatom, a finer k-mesh than the energies' moved an energy of adsorption by up to 0.02 eV (2.5%), a wider cell (where the site was the same) by 0.009 eV (1.1%), and more held layers by 0.01 eV (1.2%), where the percentages are of those energies' mean size.", "method": "Plane-wave PAW DFT. rev-vdW-DF2 made the structures and vibrations, from starts that learned potentials proposed, and r²SCAN+rVV10, optB88-vdW and RPBE are single points on those structures. optB88-vdW is close kin to rev-vdW-DF2, so their agreement shows little, and RPBE has no dispersion, so it binds large fragments too weakly. A star marks what is adsorbed. Each fragment is alone in its cell on a clean face, where a film that grows is crowded and rough. Energies are electronic, with no zero-point energy unless they say so. The slab is Ni36Si72, with its lowest 54 atoms held, in a cell of 1.15 nm² by 30 Å, with a dipole correction. Its k-mesh is 2×2 shifted for structures and 3×3 shifted for energies, which are extrapolated from a Gaussian smearing of 0.2 eV. Each energy had a search for lower electronic states. rev-vdW-DF2's also tested for a magnet, and the other methods have spin only where it found one. Free molecules and solids were relaxed in rev-vdW-DF2 too, in cells and meshes of their own, and each method has one cutoff for them and the slab. Atoms count as bonded within 1.22 times the sum of their covalent radii plus 0.1 Å, and hollows of different stacking aren't told apart. Wavenumbers are with the slab held still, so by the reduced mass the stretch of a bond to one of its atoms is too low, by up to about half where that atom is much the lighter.", "search": "The learned potential PET-MAD relaxed 112 starts, which were made by bringing the free molecule down onto the face, so a form that lies behind a barrier isn't among them. It then tried 96 changes to the lowest. Another learned potential relaxed 144 more starts. DFT relaxed 5 of the proposed structures.", "known_errors": ["Against 9 binding energies of H, O and small molecules on Ru, Rh and Ir, derived from measurements, the mean absolute error was 0.33 eV (29% of the mean size) in rev-vdW-DF2, 0.49 (43%) in r²SCAN+rVV10, 0.33 (29%) in optB88-vdW and 0.29 (25%) in RPBE. In rev-vdW-DF2, all of them were too strong. RPBE's error is mostly that of NH₃ and two alkanes, which it binds too weakly or not at all. In rev-vdW-DF2, 7 differences between them of over 0.2 eV (0.61 on average) were 25% off, and 100% had the right sign. So rev-vdW-DF2 missed our pass mark (0.2 eV and 25%, with differences under 50% off and 85% right in sign). Trends between faces are barely tested. No measured case had a halogen, a precursor or a large ligand, or was on Mo or a compound.", "A random 75 early fragments were searched again, about three times as hard and from another seed. In rev-vdW-DF2 that found a state over 0.1 eV lower (3% of a mean formation energy) in 6 of them, by at most 0.8 eV. The larger ones among them had had about 50 to 65 starts on PET-MAD, where later ones have 112."], "adsorption_energy_eV": {"reaction": "SiF3N(CH3)2(g) → SiF3N(CH3)2*", "rev-vdW-DF2": -0.49, "r²SCAN+rVV10": -0.54, "optB88-vdW": -0.61, "RPBE": 0.26, "range": "0.87 eV, 183% of their mean size (0.12 eV without RPBE)", "signs": "differ, but only by RPBE's"}, "formation_energy_eV": {"reaction": "2 CH4(g) + NH3(g) + SiH4(g) + 3 HF(g) → SiF3N(CH3)2* + 6 H2(g)", "rev-vdW-DF2": -3.06, "r²SCAN+rVV10": -3.19, "optB88-vdW": -3.39, "RPBE": -1.38, "range": "2.01 eV, 73% of their mean size (0.33 eV without RPBE)", "signs": "agree"}, "desorption": {"about": "Whole, by detailed balance with an ideal gas, assuming that every collision sticks with no barrier, on 15 sites a nm². It may react sooner. The adsorbate's atoms vibrate harmonically on a rigid slab, with imaginary modes and those under 50 cm⁻¹ raised to that, which understates the entropy of what is loosely bound.", "°C": [200, 300, 400], "rev-vdW-DF2_zero_point_change_on_adsorbing_eV": 0.02, "free_energy_of_adsorption_at_10_Pa_eV": {"rev-vdW-DF2": [0.76, 1.01, 1.26], "r²SCAN+rVV10": [0.72, 0.96, 1.21], "optB88-vdW": [0.65, 0.9, 1.14]}, "log10_rate_constant_per_s": {"rev-vdW-DF2": [12.0, 12.7, 13.2], "r²SCAN+rVV10": [11.5, 12.3, 12.8], "optB88-vdW": [10.8, 11.7, 12.3], "range": [1.2, 1.0, 0.9]}, "unbound_at_this_structure_or_too_weakly_bound_for_a_rate_in": ["RPBE"]}, "in_rev-vdW-DF2": {"bonded": "no bond to the slab", "bonds_to_the_slab_Å": "none, and the nearest contact is 2.99 Å", "own_bonds_Å": {"C1–N5": 1.47, "N5–C6": 1.47, "N5–Si10": 1.7, "Si10–F11": 1.59, "Si10–F12": 1.58, "Si10–F13": 1.59}, "bader_charge_e": -0.02, "bader_charges_e": {"C1": 0.32, "N5": -1.46, "C6": 0.32, "Si10": 3.25, "F11": -0.86, "F12": -0.85, "F13": -0.84}, "work_function_eV": {"clean": 4.74, "with_it": 4.45}, "largest_move_of_a_slab_atom_Å": 0.01, "wavenumbers_cm-1": "19 25 42 45 47 52 114 151 169 220 222 269 274 310 369 387 402 640 832 922 951 980 1049 1082 1132 1142 1271 1398 1422 1423 1436 1445 1467 2898 2900 2950 2959 3019 3020", "structure_Å": "C1 0.00 0.00 3.11; H2 0.36 -0.75 2.38; H3 0.29 -0.34 4.12; H4 0.51 0.95 2.90; N5 -1.45 0.15 2.98; C6 -2.18 -1.11 3.20; H7 -1.82 -1.86 2.47; H8 -2.02 -1.50 4.22; H9 -3.26 -0.96 3.03; Si10 -2.17 1.61 3.48; F11 -1.43 2.84 2.80; F12 -3.71 1.62 3.10; F13 -2.09 1.87 5.05"}, "run_times": ["a search for a fragment's poses with the learned potential PET-MAD (121 atoms): 2,731 s on 16 vCPUs (Intel Xeon).", "relaxations with a learned potential, and not DFT (121 atoms): 28 s on one shared H100.", "rev-vdW-DF2 relaxation of a slab, 6 runs (108 to 121 atoms): 33 to 1,083 s each on 16 vCPUs (AMD EPYC, Intel Xeon).", "rev-vdW-DF2 single point on a slab, with a search for lower electronic states, 3 runs (108 to 121 atoms): 26 to 596 s each on 16 vCPUs (AMD EPYC, Intel Xeon).", "r²SCAN+rVV10 single point on a slab, with a search for lower electronic states, 2 runs (108 to 121 atoms): 154 to 366 s each on 16 vCPUs (AMD EPYC, Intel Xeon).", "optB88-vdW single point on a slab, with a search for lower electronic states, 2 runs (108 to 121 atoms): 47 to 172 s each on 16 vCPUs (AMD EPYC, Intel Xeon).", "RPBE single point on a slab, with a search for lower electronic states, 2 runs (108 to 121 atoms): 34 to 249 s each on 16 vCPUs (AMD EPYC, Intel Xeon).", "rev-vdW-DF2 force constants of an adsorbate by finite differences in the DFT code, 3 runs (121 atoms): 508 to 1,439 s each on 16 vCPUs (AMD EPYC, Intel Xeon)."]}